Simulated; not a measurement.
{"formula": "Cs2SnAs2", "space_group": "Ibam", "property": "electric field gradients and quadrupole couplings", "method": {"name": "r²SCAN+rVV10", "program": "dft", "known_error": "In our tests on 74 crystals, 83 quadrupole couplings of various elements lay typically 10% from the measured ones, and within 25% four times in five, though small ones can be far off."}, "notes": ["The gradients are for atoms at rest. Vzz is the tensor's principal value of largest size. A coupling is the size of eQVzz/h, for the isotope's tabulated quadrupole moment Q (Stone, IAEA, INDC(NDS)-0833, 2021).", "Spin–orbit coupling is left out, which can move the gradients at and beside Sn. In our tests it moved some heavy elements' by next to nothing, and Bi's in Bi₂Se₃ by over half.", "The remaining notes are on the crystal's structure and ground state.", "The gap in r²SCAN+rVV10 is typically 20 to 30% too narrow, by our tests."], "values": {"sites": {"Cs": {"Vzz_1e21_V_per_m2": 7.24, "asymmetry": 0.8, "isotope": "133Cs", "quadrupole_coupling_size_MHz": 0.6, "highest_NQR_line_MHz": 0.12}, "Sn": {"Vzz_1e21_V_per_m2": -0.7, "asymmetry": 0.45}, "As": {"Vzz_1e21_V_per_m2": -20.9, "asymmetry": 0.58, "Vzz_axis": "at 89° to its shortest bond (to Sn)", "isotope": "75As", "quadrupole_coupling_size_MHz": 157, "highest_NQR_line_MHz": 82.9}}}, "structure": {"cell": {"a": 7.707, "b": 14.698, "c": 6.932}, "sites": [["Cs", "8j", 0.1598, 0.3531, 0], ["Sn", "4a", 0, 0, 0.25], ["As", "8j", 0.1758, 0.099, 0]], "relaxed_in": "r²SCAN+rVV10", "starting_structure": "a measured one from the Crystallography Open Database"}, "ground_state": {"method": "r²SCAN+rVV10", "program": "dft", "energy_above_hull_meV_per_atom": 0, "magnetic_order": "none"}, "notes_on_the_results": {"notes": ["By Löwdin's projections, As's p orbital along the axis of Vzz holds 1.53 electrons, and the two across it 1.14 each on average. These counts move charge from anions to cations, so they compare only between sites with like neighbours, and to about 0.03 electron. In our tests such counts followed large changes of a gradient, but not always those of about 10%."]}, "run_times": {"this_property": ["r²SCAN+rVV10 single point with electric field gradients (10 atoms, 96 k-points): 25 s on 4 vCPUs (AMD EPYC).", "r²SCAN+rVV10 single point (10 atoms, 96 k-points): 32 s on 4 vCPUs (AMD EPYC).", "Together these used 3.8 vCPU-minutes."]}}